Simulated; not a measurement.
{"series": "Reduction of Mo(IV) with 2 × fluoride, at a net charge of q, to Mo(III), with a proton for each electron", "what_changes": "the net charge q, by protons", "about": "These values are gathered from the members' own records, and the series may have further members that aren't given here. A pair of members is compared in the methods that have both. The methods disagree on it if two put it in opposite orders, each by more than any stated margin, and it's otherwise too close to tell if one is within that margin. Signs are counted likewise. A percentage is null where the mean size is within the margin. Agreement between methods doesn't show that they're right.", "quantities": [{"quantity": "standard potential against the hydrogen electrode, in V, with 12 outer waters", "methods_and_checks": ["Single points in def2-TZVPD and SMD water, with any CCSD(T) in a local approximation (DLPNO) and near its basis limit, on B3LYP-D4's structures and vibrations of the lowest forms that a learned potential proposed, at 25 °C. Any CCSD(T) has ωB97M-V's outer waters. All methods share their arrangements, which scatter by about 6 kJ/mol a solute, so small differences between members may be chance. Against 76 potentials that were measured, or follow from measured constants, ωB97M-V's values with 12 outer waters were 0.20 V off on average (34% of their mean size), with a mean error of +0.12. The other methods' average misses were: PBE0-D3(BJ) 0.19, r²SCAN-D4 0.31, CCSD(T) 0.08 (on 12). Between like-charged cases that differ only in the ion or the ligand, the 104 changes were off by 35% of their measured mean size, and 96% of the 83 of 0.2 V or more had the right sign. Within one oxidation state, the 46 changes were off by 14% of their measured mean size, and 100% of the 35 of 0.2 V or more had the right sign. The check of ωB97M-V, whose marks were 0.3 V, 50% and 85%, was passed."], "members": [{"member": "q = 0", "note": "[MoF₂(OH)₂(H₂O)₂] + H⁺ + e⁻ ⇌ [MoF₂(OH)(H₂O)₃].", "ωB97M-V": 0.04, "PBE0-D3(BJ)": 0.0, "r²SCAN-D4": -0.3}, {"member": "q = −1", "note": "[MoF₂(OH)₃(H₂O)]⁻ + H⁺ + e⁻ ⇌ [MoF₂(OH)₂(H₂O)₂]⁻.", "ωB97M-V": -0.02, "PBE0-D3(BJ)": -0.05, "r²SCAN-D4": -0.33}], "agreement": {"margin": 0.05, "all methods": {"on_each_member's_sign": {"agree": 0, "disagree": 0, "too_close_to_tell": 2}, "on_each_pair's_order": {"agree": 0, "disagree": 0, "too_close_to_tell": 1}}, "PBE0-D3(BJ) against ωB97M-V": {"on_each_member's_sign": {"agree": 0, "disagree": 0, "too_close_to_tell": 2}, "on_each_pair's_order": {"agree": 0, "disagree": 0, "too_close_to_tell": 1}, "mean_difference": -0.035, "mean_absolute_difference_as_percent_of_the_mean_size": null, "mean_absolute_difference_in_changes_between_members_as_percent_of_their_mean_size": 16.7}, "r²SCAN-D4 against ωB97M-V": {"on_each_member's_sign": {"agree": 0, "disagree": 0, "too_close_to_tell": 2}, "on_each_pair's_order": {"agree": 0, "disagree": 0, "too_close_to_tell": 1}, "mean_difference": -0.325, "mean_absolute_difference_as_percent_of_the_mean_size": null, "mean_absolute_difference_in_changes_between_members_as_percent_of_their_mean_size": 50.0}}}, {"quantity": "standard potential against the hydrogen electrode, in V, with no outer waters", "methods_and_checks": ["Single points in def2-TZVPD and SMD water, with any CCSD(T) in a local approximation (DLPNO) and near its basis limit, on B3LYP-D4's structures and vibrations of the lowest forms that a learned potential proposed, at 25 °C. Each species' form was chosen by ωB97M-V, allowing for outer waters, and so needn't be its lowest without them, or in another method. Against 76 potentials that were measured, or follow from measured constants, ωB97M-V's values with no outer waters were 0.47 V off on average (83% of their mean size), with a mean error of +0.43. The other methods' average misses were: PBE0-D3(BJ) 0.36, r²SCAN-D4 0.27, LC-ωPBE-D3(BJ) 0.44, CCSD(T) 0.29 (on 12). Between like-charged cases that differ only in the ion or the ligand, the 104 changes were off by 29% of their measured mean size, and 99% of the 83 of 0.2 V or more had the right sign. Within one oxidation state, the 46 changes were off by 18% of their measured mean size, and 100% of the 35 of 0.2 V or more had the right sign. The check of ωB97M-V, whose marks were 0.3 V, 50% and 85%, was missed."], "members": [{"member": "q = 0", "note": "[MoF₂(OH)₂(H₂O)₂] + H⁺ + e⁻ ⇌ [MoF₂(OH)(H₂O)₃].", "ωB97M-V": -0.18, "PBE0-D3(BJ)": -0.28, "r²SCAN-D4": -0.57, "LC-ωPBE-D3(BJ)": -0.12}, {"member": "q = −1", "note": "[MoF₂(OH)₃(H₂O)]⁻ + H⁺ + e⁻ ⇌ [MoF₂(OH)₂(H₂O)₂]⁻.", "ωB97M-V": -0.45, "PBE0-D3(BJ)": -0.57, "r²SCAN-D4": -0.85, "LC-ωPBE-D3(BJ)": -0.4}], "agreement": {"margin": 0.05, "all methods": {"on_each_member's_sign": {"agree": 2, "disagree": 0}, "on_each_pair's_order": {"agree": 1, "disagree": 0}}, "PBE0-D3(BJ) against ωB97M-V": {"on_each_member's_sign": {"agree": 2, "disagree": 0}, "on_each_pair's_order": {"agree": 1, "disagree": 0}, "mean_difference": -0.11, "mean_absolute_difference_as_percent_of_the_mean_size": 34.9, "mean_absolute_difference_in_changes_between_members_as_percent_of_their_mean_size": 7.4}, "r²SCAN-D4 against ωB97M-V": {"on_each_member's_sign": {"agree": 2, "disagree": 0}, "on_each_pair's_order": {"agree": 1, "disagree": 0}, "mean_difference": -0.395, "mean_absolute_difference_as_percent_of_the_mean_size": 125.4, "mean_absolute_difference_in_changes_between_members_as_percent_of_their_mean_size": 3.7}, "LC-ωPBE-D3(BJ) against ωB97M-V": {"on_each_member's_sign": {"agree": 2, "disagree": 0}, "on_each_pair's_order": {"agree": 1, "disagree": 0}, "mean_difference": 0.055, "mean_absolute_difference_as_percent_of_the_mean_size": 17.5, "mean_absolute_difference_in_changes_between_members_as_percent_of_their_mean_size": 3.7}}}]}